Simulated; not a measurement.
{"formula": "ScPt2Sn", "space_group": "Fm-3m", "property": "electron–phonon coupling and superconductivity", "method": {"name": "An attempt at harmonic phonons and their coupling to the electrons by linear response in PBEsol, with spin–orbit coupling", "program": "dft", "known_error": "In our tests on 11 heavy superconductors it gave 0.4 to 3.4 times the measured transition temperatures, and typically 0.8 times."}, "notes": ["The second relaxation has no spin–orbit coupling.", "It's in PBEsol since we don't run r²SCAN's linear response with spin–orbit coupling.", "The remaining notes are on the crystal's structure and ground state.", "A real form can lie above another if it is made at high pressure or temperature. DFT can also misrank two forms, as r²SCAN puts rutile above anatase, and hcp Co above bcc."], "caution": "The crystal's structure or ground state is in some doubt; see the notes after the results.", "structure": {"cell": {"a": 6.569}, "sites": [["Sc", "4a", 0, 0, 0], ["Pt", "8c", 0.25, 0.25, 0.25], ["Sn", "4b", 0.5, 0.5, 0.5]], "relaxed_in": "r²SCAN", "starting_structure": "a measured one from the Crystallography Open Database"}, "values": {"electron_phonon_coupling_lambda": null, "superconducting_temperature_K": null}, "ground_state": {"method": "r²SCAN", "program": "dft", "energy_above_hull_meV_per_atom": 97, "magnetic_order": "none"}, "notes_on_the_results": {"notes": ["No value is given. In PBEsol it has an imaginary harmonic phonon, of 6.4i meV at q = (0.67, 0.67, 0) in the reciprocal axes of the cell that is given. The crystal may distort, or be held by its atoms' own motion, or the functional may be wrong. In that phonon, Pt has 70% of the atoms' mean square displacement, Sn 17% and Sc 13%. Of the mean square motion between Pt and its nearest neighbours (Sn and Sc), 4% is along the bonds and the rest across them. For the linear response, the crystal was first relaxed again in PBEsol, where its volume is 1.7% smaller.", "The remaining notes are on the crystal's structure and ground state.", "Another structure of this formula, one built by analogy with a form of YPt₂Sn, in space group P6_3/mmc, lies 81 meV per atom below the crystal."]}, "run_times": {"this_property": ["PBEsol single point (4 atoms, 5×5×5 k-mesh): 2 s on 4 vCPUs (Intel Xeon).", "PBEsol relaxation, 2 runs (4 atoms, 4 steps): 7 s (8×8×8 k-mesh) and 16 s (15×15×15 k-mesh) on 4 vCPUs (Intel Xeon).", "PBEsol+SOC DFPT electron–phonon coupling with its ground state, Boltzmann resistivity and Eliashberg equations, stopped early after an imaginary phonon (4 atoms, 9×9×9 k-mesh, 3×3×3 q-mesh): 2.3 min on 60 vCPUs (Intel Xeon).", "Together these used 2.4 vCPU-hours."]}}